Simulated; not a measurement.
{"series": "The ions of ReO3X, in the gas", "what_changes": "the ligand X", "about": "These values are gathered from the members' own records, and the series may have further members that aren't given here. A pair of members is compared in the methods that have both. The methods disagree on it if two put it in opposite orders, each by more than any stated margin, and it's otherwise too close to tell if one is within that margin. Signs are counted likewise. A percentage is null where the mean size is within the margin. Agreement between methods doesn't show that they're right.", "quantities": [{"quantity": "the vertical ionisation energy, in eV", "methods_and_checks": ["Single points in PySCF, in a triple-zeta basis with diffuse functions (quadruple zeta for CCSD(T)), on ωB97X-D3(BJ) structures, with a shared spin–orbit shift and, unless the value is vertical, zero-point energy. A member may never have been made. The check that follows covers only the members that are marked as within it. On 24 measured vertical ionisation energies of transition metals' compounds (d⁰ and d¹⁰ halides and oxides, metallocenes and two carbonyls), ωB97M-V is off by a mean of 0.22 eV (2.3%), which passes the limit of 5% that was set beforehand, as do its trends."], "members": [{"member": "ReO3H (X = H)", "note": "In the reference determinant of B2GP-PLYP-D3(BJ), ReO3H⁺ at the neutral's structure is a mixture of spins (⟨S²⟩ is 0.97, against 0.75 for a pure doublet), which makes B2GP-PLYP-D3(BJ) less sure.", "ωB97M-V": 12.53, "PBE0-D3(BJ)": 12.33, "r²SCAN-D4": 12.15, "B2GP-PLYP-D3(BJ)": 12.84, "CCSD(T)": 12.5}, {"member": "ReO3Me (X = Me)", "note": "It's within the check. In the reference determinant of B2GP-PLYP-D3(BJ), ReO3Me⁺ at the neutral's structure is a mixture of spins (⟨S²⟩ is 0.96, against 0.75 for a pure doublet), which makes B2GP-PLYP-D3(BJ) less sure.", "ωB97M-V": 11.94, "PBE0-D3(BJ)": 11.73, "r²SCAN-D4": 11.55, "B2GP-PLYP-D3(BJ)": 12.26, "CCSD(T)": 11.96}, {"member": "ReO3F (X = F)", "note": "In the reference determinant of B2GP-PLYP-D3(BJ), ReO3F⁺ at the neutral's structure is a mixture of spins (⟨S²⟩ is 0.98, against 0.75 for a pure doublet), which makes B2GP-PLYP-D3(BJ) less sure.", "ωB97M-V": 12.61, "PBE0-D3(BJ)": 12.46, "r²SCAN-D4": 12.27, "B2GP-PLYP-D3(BJ)": 13.02, "CCSD(T)": 12.65}, {"member": "ReO3Cl (X = Cl)", "note": "In the reference determinant of B2GP-PLYP-D3(BJ), ReO3Cl⁺ at the neutral's structure is a mixture of spins (⟨S²⟩ is 0.97, against 0.75 for a pure doublet), which makes B2GP-PLYP-D3(BJ) less sure.", "ωB97M-V": 12.3, "PBE0-D3(BJ)": 12.12, "r²SCAN-D4": 11.96, "B2GP-PLYP-D3(BJ)": 12.7, "CCSD(T)": 12.36}, {"member": "ReO3Br (X = Br)", "note": "In the reference determinant of B2GP-PLYP-D3(BJ), ReO3Br⁺ at the neutral's structure is a mixture of spins (⟨S²⟩ is 0.97, against 0.75 for a pure doublet), which makes B2GP-PLYP-D3(BJ) less sure.", "ωB97M-V": 11.94, "PBE0-D3(BJ)": 11.76, "r²SCAN-D4": 11.59, "B2GP-PLYP-D3(BJ)": 12.15, "CCSD(T)": 12.08}, {"member": "ReO3(NH2) (X = NH2, amido)", "note": "In the reference determinant of B2GP-PLYP-D3(BJ), ReO3(NH2)⁺ at the neutral's structure is a mixture of spins (⟨S²⟩ is 0.93, against 0.75 for a pure doublet), which makes B2GP-PLYP-D3(BJ) less sure.", "ωB97M-V": 11.2, "PBE0-D3(BJ)": 11.04, "r²SCAN-D4": 10.87, "B2GP-PLYP-D3(BJ)": 11.26, "CCSD(T)": 11.06}, {"member": "ReO3(OH) (X = OH, hydroxo)", "note": "In the reference determinant of B2GP-PLYP-D3(BJ), ReO3(OH)⁺ at the neutral's structure is a mixture of spins (⟨S²⟩ is 0.97, against 0.75 for a pure doublet), which makes B2GP-PLYP-D3(BJ) less sure.", "ωB97M-V": 12.05, "PBE0-D3(BJ)": 11.89, "r²SCAN-D4": 11.72, "B2GP-PLYP-D3(BJ)": 12.44, "CCSD(T)": 12.09}, {"member": "ReO3(OMe) (X = OMe, methoxo)", "note": "In the reference determinant of B2GP-PLYP-D3(BJ), ReO3(OMe)⁺ at the neutral's structure is a mixture of spins (⟨S²⟩ is 0.97, against 0.75 for a pure doublet), which makes B2GP-PLYP-D3(BJ) less sure.", "ωB97M-V": 11.74, "PBE0-D3(BJ)": 11.53, "r²SCAN-D4": 11.28, "B2GP-PLYP-D3(BJ)": 12.09, "CCSD(T)": 11.76}], "agreement": {"margin": 0.05, "all methods": {"on_each_member's_sign": {"agree": 8, "disagree": 0}, "on_each_pair's_order": {"agree": 26, "disagree": 1, "too_close_to_tell": 1}}, "PBE0-D3(BJ) against ωB97M-V": {"on_each_member's_sign": {"agree": 8, "disagree": 0}, "on_each_pair's_order": {"agree": 27, "disagree": 0, "too_close_to_tell": 1}, "mean_difference": -0.181, "mean_absolute_difference_as_percent_of_the_mean_size": 1.5, "mean_absolute_difference_in_changes_between_members_as_percent_of_their_mean_size": 5.3}, "r²SCAN-D4 against ωB97M-V": {"on_each_member's_sign": {"agree": 8, "disagree": 0}, "on_each_pair's_order": {"agree": 27, "disagree": 0, "too_close_to_tell": 1}, "mean_difference": -0.365, "mean_absolute_difference_as_percent_of_the_mean_size": 3.0, "mean_absolute_difference_in_changes_between_members_as_percent_of_their_mean_size": 8.9}, "B2GP-PLYP-D3(BJ) against ωB97M-V": {"on_each_member's_sign": {"agree": 8, "disagree": 0}, "on_each_pair's_order": {"agree": 27, "disagree": 0, "too_close_to_tell": 1}, "mean_difference": 0.306, "mean_absolute_difference_as_percent_of_the_mean_size": 2.5, "mean_absolute_difference_in_changes_between_members_as_percent_of_their_mean_size": 24.5}, "CCSD(T) against ωB97M-V": {"on_each_member's_sign": {"agree": 8, "disagree": 0}, "on_each_pair's_order": {"agree": 26, "disagree": 0, "too_close_to_tell": 2}, "mean_difference": 0.0188, "mean_absolute_difference_as_percent_of_the_mean_size": 0.5, "mean_absolute_difference_in_changes_between_members_as_percent_of_their_mean_size": 16.6}}}, {"quantity": "the adiabatic ionisation energy, in eV", "methods_and_checks": ["Single points in PySCF, in a triple-zeta basis with diffuse functions (quadruple zeta for CCSD(T)), on ωB97X-D3(BJ) structures, with a shared spin–orbit shift and, unless the value is vertical, zero-point energy. A member may never have been made. Each ion has the lowest form that any start reached. Other isomers weren't searched for, and may lie lower. The check that follows covers only the members that are marked as within it. On 23 measured adiabatic ionisation energies of transition metals' compounds (small oxides, carbonyls, Cp compounds and three monofluorides), ωB97M-V is off by a mean of 0.22 eV (2.9%), which passes the limit of 5% that was set beforehand, as do its trends."], "members": [{"member": "ReO3H (X = H)", "note": "ReO3H⁺ has 1 stretched or broken Re–H bond (2.67 Å) and 1 new O–H contact at a bonding distance (0.97 Å). So this value isn't comparable with an intact ion's.", "ωB97M-V": 9.76, "PBE0-D3(BJ)": 9.78, "r²SCAN-D4": 9.89, "B2GP-PLYP-D3(BJ)": 9.97, "CCSD(T)": 9.89}, {"member": "ReO3Me (X = Me)", "note": "ReO3Me⁺ has 1 new O–C contact at a bonding distance (1.46 Å). So this value isn't comparable with an intact ion's.", "ωB97M-V": 10.22, "PBE0-D3(BJ)": 10.26, "r²SCAN-D4": 10.37, "B2GP-PLYP-D3(BJ)": 10.38, "CCSD(T)": 10.32}, {"member": "ReO3F (X = F)", "ωB97M-V": 12.25, "PBE0-D3(BJ)": 12.15, "r²SCAN-D4": 12.07, "B2GP-PLYP-D3(BJ)": 12.39, "CCSD(T)": 12.31}, {"member": "ReO3Cl (X = Cl)", "ωB97M-V": 11.95, "PBE0-D3(BJ)": 11.83, "r²SCAN-D4": 11.75, "B2GP-PLYP-D3(BJ)": 12.07, "CCSD(T)": 12.02}, {"member": "ReO3Br (X = Br)", "ωB97M-V": 11.82, "PBE0-D3(BJ)": 11.67, "r²SCAN-D4": 11.59, "B2GP-PLYP-D3(BJ)": 11.91, "CCSD(T)": 11.88}, {"member": "ReO3(NH2) (X = NH2, amido)", "ωB97M-V": 10.88, "PBE0-D3(BJ)": 10.81, "r²SCAN-D4": 10.71, "B2GP-PLYP-D3(BJ)": 10.84, "CCSD(T)": 10.76}, {"member": "ReO3(OH) (X = OH, hydroxo)", "ωB97M-V": 11.6, "PBE0-D3(BJ)": 11.5, "r²SCAN-D4": 11.44, "B2GP-PLYP-D3(BJ)": 11.87, "CCSD(T)": 11.69}, {"member": "ReO3(OMe) (X = OMe, methoxo)", "ωB97M-V": 11.2, "PBE0-D3(BJ)": 11.08, "r²SCAN-D4": 11.01, "B2GP-PLYP-D3(BJ)": 11.4, "CCSD(T)": 11.27}], "agreement": {"margin": 0.05, "all methods": {"on_each_member's_sign": {"agree": 8, "disagree": 0}, "on_each_pair's_order": {"agree": 27, "disagree": 0, "too_close_to_tell": 1}}, "PBE0-D3(BJ) against ωB97M-V": {"on_each_member's_sign": {"agree": 8, "disagree": 0}, "on_each_pair's_order": {"agree": 28, "disagree": 0}, "mean_difference": -0.075, "mean_absolute_difference_as_percent_of_the_mean_size": 0.8, "mean_absolute_difference_in_changes_between_members_as_percent_of_their_mean_size": 7.4}, "r²SCAN-D4 against ωB97M-V": {"on_each_member's_sign": {"agree": 8, "disagree": 0}, "on_each_pair's_order": {"agree": 28, "disagree": 0}, "mean_difference": -0.106, "mean_absolute_difference_as_percent_of_the_mean_size": 1.6, "mean_absolute_difference_in_changes_between_members_as_percent_of_their_mean_size": 15.1}, "B2GP-PLYP-D3(BJ) against ωB97M-V": {"on_each_member's_sign": {"agree": 8, "disagree": 0}, "on_each_pair's_order": {"agree": 27, "disagree": 0, "too_close_to_tell": 1}, "mean_difference": 0.144, "mean_absolute_difference_as_percent_of_the_mean_size": 1.4, "mean_absolute_difference_in_changes_between_members_as_percent_of_their_mean_size": 10.3}, "CCSD(T) against ωB97M-V": {"on_each_member's_sign": {"agree": 8, "disagree": 0}, "on_each_pair's_order": {"agree": 28, "disagree": 0}, "mean_difference": 0.0575, "mean_absolute_difference_as_percent_of_the_mean_size": 0.8, "mean_absolute_difference_in_changes_between_members_as_percent_of_their_mean_size": 7.0}}}, {"quantity": "the adiabatic electron affinity, in eV", "methods_and_checks": ["Single points in PySCF, in a triple-zeta basis with diffuse functions (quadruple zeta for CCSD(T)), on ωB97X-D3(BJ) structures, with a shared spin–orbit shift and, unless the value is vertical, zero-point energy. A member may never have been made. Each ion has the lowest form that any start reached. Other isomers weren't searched for, and may lie lower. The check that follows covers only the members that are marked as within it. On 36 measured adiabatic electron affinities of transition metals' compounds (mostly oxides and carbonyls, with only two halides), ωB97M-V is off by a mean of 0.20 eV (9.8%), which passes the limit of 12% that was set beforehand, as do its trends."], "members": [{"member": "ReO3H (X = H)", "ωB97M-V": 1.82, "PBE0-D3(BJ)": 1.71, "r²SCAN-D4": 1.59, "B2GP-PLYP-D3(BJ)": 1.47, "CCSD(T)": 1.62}, {"member": "ReO3Me (X = Me)", "ωB97M-V": 1.46, "PBE0-D3(BJ)": 1.33, "r²SCAN-D4": 1.19, "B2GP-PLYP-D3(BJ)": 1.13, "CCSD(T)": 1.29}, {"member": "ReO3F (X = F)", "ωB97M-V": 1.94, "PBE0-D3(BJ)": 1.8, "r²SCAN-D4": 1.68, "B2GP-PLYP-D3(BJ)": 1.59, "CCSD(T)": 1.76}, {"member": "ReO3Cl (X = Cl)", "ωB97M-V": 2.08, "PBE0-D3(BJ)": 1.92, "r²SCAN-D4": 1.76, "B2GP-PLYP-D3(BJ)": 1.68, "CCSD(T)": 1.85}, {"member": "ReO3Br (X = Br)", "ωB97M-V": 2.13, "PBE0-D3(BJ)": 1.97, "r²SCAN-D4": 1.82, "B2GP-PLYP-D3(BJ)": 1.71, "CCSD(T)": 1.91}, {"member": "ReO3(NH2) (X = NH2, amido)", "ωB97M-V": 1.53, "PBE0-D3(BJ)": 1.39, "r²SCAN-D4": 1.26, "B2GP-PLYP-D3(BJ)": 1.18, "CCSD(T)": 1.37}, {"member": "ReO3(OH) (X = OH, hydroxo)", "ωB97M-V": 1.72, "PBE0-D3(BJ)": 1.58, "r²SCAN-D4": 1.45, "B2GP-PLYP-D3(BJ)": 1.36, "CCSD(T)": 1.55}, {"member": "ReO3(OMe) (X = OMe, methoxo)", "ωB97M-V": 1.56, "PBE0-D3(BJ)": 1.41, "r²SCAN-D4": 1.26, "B2GP-PLYP-D3(BJ)": 1.17, "CCSD(T)": 1.37}], "agreement": {"margin": 0.05, "all methods": {"on_each_member's_sign": {"agree": 8, "disagree": 0}, "on_each_pair's_order": {"agree": 24, "disagree": 0, "too_close_to_tell": 4}}, "PBE0-D3(BJ) against ωB97M-V": {"on_each_member's_sign": {"agree": 8, "disagree": 0}, "on_each_pair's_order": {"agree": 26, "disagree": 0, "too_close_to_tell": 2}, "mean_difference": -0.141, "mean_absolute_difference_as_percent_of_the_mean_size": 7.9, "mean_absolute_difference_in_changes_between_members_as_percent_of_their_mean_size": 6.1}, "r²SCAN-D4 against ωB97M-V": {"on_each_member's_sign": {"agree": 8, "disagree": 0}, "on_each_pair's_order": {"agree": 26, "disagree": 0, "too_close_to_tell": 2}, "mean_difference": -0.279, "mean_absolute_difference_as_percent_of_the_mean_size": 15.7, "mean_absolute_difference_in_changes_between_members_as_percent_of_their_mean_size": 11.2}, "B2GP-PLYP-D3(BJ) against ωB97M-V": {"on_each_member's_sign": {"agree": 8, "disagree": 0}, "on_each_pair's_order": {"agree": 24, "disagree": 0, "too_close_to_tell": 4}, "mean_difference": -0.369, "mean_absolute_difference_as_percent_of_the_mean_size": 20.7, "mean_absolute_difference_in_changes_between_members_as_percent_of_their_mean_size": 11.6}, "CCSD(T) against ωB97M-V": {"on_each_member's_sign": {"agree": 8, "disagree": 0}, "on_each_pair's_order": {"agree": 26, "disagree": 0, "too_close_to_tell": 2}, "mean_difference": -0.19, "mean_absolute_difference_as_percent_of_the_mean_size": 10.7, "mean_absolute_difference_in_changes_between_members_as_percent_of_their_mean_size": 9.7}}}, {"quantity": "the peak of the total cross section for ionisation by electrons, in Å²", "methods_and_checks": ["The binary-encounter-Bethe (BEB) model, on PySCF's Hartree–Fock orbitals with its threshold moved to DFT's ionisation energy, or on G₀W₀'s levels from ωB97X-D3(BJ). Both have core potentials beyond Ne. On 1 measured peak cross section of a transition metal's compound, BEB on Hartree–Fock's levels is off by 0.30 Å² (2.0%), but that is too few to judge."], "members": [{"member": "ReO3H (X = H)", "BEB on Hartree–Fock's levels": 8.05, "BEB on G₀W₀'s levels": 9.05}, {"member": "ReO3Me (X = Me)", "BEB on Hartree–Fock's levels": 10.4, "BEB on G₀W₀'s levels": 11.8}, {"member": "ReO3F (X = F)", "BEB on Hartree–Fock's levels": 7.89, "BEB on G₀W₀'s levels": 9.54}, {"member": "ReO3Cl (X = Cl)", "BEB on Hartree–Fock's levels": 9.69, "BEB on G₀W₀'s levels": 11.5}, {"member": "ReO3Br (X = Br)", "BEB on Hartree–Fock's levels": 10.4, "BEB on G₀W₀'s levels": 12.2}, {"member": "ReO3(NH2) (X = NH2, amido)", "BEB on Hartree–Fock's levels": 9.6, "BEB on G₀W₀'s levels": 11.6}, {"member": "ReO3(OH) (X = OH, hydroxo)", "BEB on Hartree–Fock's levels": 9.01, "BEB on G₀W₀'s levels": 10.6}, {"member": "ReO3(OMe) (X = OMe, methoxo)", "BEB on Hartree–Fock's levels": 11.0, "BEB on G₀W₀'s levels": 13.2}], "agreement": {"BEB on G₀W₀'s levels against BEB on Hartree–Fock's levels": {"on_each_member's_sign": {"agree": 8, "disagree": 0}, "on_each_pair's_order": {"agree": 25, "disagree": 2, "too_close_to_tell": 1}, "mean_difference": 1.68, "mean_absolute_difference_as_percent_of_the_mean_size": 17.7, "mean_absolute_difference_in_changes_between_members_as_percent_of_their_mean_size": 32.3}}}, {"quantity": "the mean static electronic polarisability, in Å³", "methods_and_checks": ["ωB97M-V without its VV10 term, in PySCF, with all electrons in x2c-TZVPPall and diffuse functions. The polarisability is the electronic part alone, from the dipole in small static fields. The check that follows covers only the members that are marked as within it. On 16 measured polarisabilities (of hydrides, halides, three metallocenes and OsO4), ωB97M-V is off by a mean of 0.31 Å³ (3.6%), which passes the limit of 6% that was set beforehand, as do its trends."], "members": [{"member": "ReO3H (X = H)", "ωB97M-V": 6.79}, {"member": "ReO3Me (X = Me)", "ωB97M-V": 8.71}, {"member": "ReO3F (X = F)", "ωB97M-V": 6.66}, {"member": "ReO3Cl (X = Cl)", "ωB97M-V": 8.77}, {"member": "ReO3Br (X = Br)", "ωB97M-V": 9.84}, {"member": "ReO3(NH2) (X = NH2, amido)", "ωB97M-V": 8.2}, {"member": "ReO3(OH) (X = OH, hydroxo)", "ωB97M-V": 7.39}, {"member": "ReO3(OMe) (X = OMe, methoxo)", "ωB97M-V": 9.34}]}]}